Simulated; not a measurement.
{"formula": "Ca2ZnAsN", "space_group": "P2_1/m", "property": "spin–orbit splittings at the band edges", "method": {"name": "r²SCAN with spin–orbit coupling", "program": "dft", "known_error": "In our tests on 11 semiconductors with no atom heavier than tellurium, r²SCAN's split-off energies were typically 5% under the measured ones (in Carrier and Wei, arXiv:cond-mat/0403409), while its gaps are usually too narrow, and its spin splittings have had only one test against measurement (Sakano et al., arXiv:1205.3005)."}, "notes": ["The bands, and so the gap, were made self-consistent with spin–orbit coupling, with no atom moved.", "The crystal has an inversion, which with time reversal keeps every level twofold, so no band's spins are split.", "Coordinates of k are in the reciprocal axes of the conventional cell."], "structure": {"cell": {"a": 6.676, "b": 3.842, "c": 7.996, "beta": 107.52}, "sites": [["Ca", "2e", 0.1767, 0.25, 0.3725], ["Ca", "2e", 0.191, 0.25, 0.9661], ["Zn", "2e", 0.5339, 0.25, 0.7497], ["As", "2e", 0.6931, 0.25, 0.3034], ["N", "2e", 0.8327, 0.25, 0.8286]], "relaxed_in": "r²SCAN", "starting_structure": "a calculated one from the Alexandria database"}, "values": {"r²SCAN_gap_without_the_coupling_eV": 1.02, "r²SCAN_gap_with_the_coupling_eV": 1.02, "valence_top_at": "Γ", "conduction_bottom_at": "near k = (0.31, 0.5, −0.19)", "valence_spin_splitting_meV": 0, "valence_spin_splitting_coefficient_α_eV_Å": 0, "conduction_spin_splitting_meV": 0, "conduction_spin_splitting_coefficient_α_eV_Å": 0}, "ground_state": {"method": "r²SCAN", "program": "dft", "energy_above_hull_meV_per_atom": 0, "magnetic_order": "none"}, "notes_on_the_results": {"notes": ["Without the coupling, neither edge is a threefold level that lies clear of the other bands, so no split-off energy is given.", "The remaining notes are on the crystal's structure and ground state.", "At its size, the gap in r²SCAN is typically 20 to 40% too narrow, by our tests, and can be under half the real one."]}, "run_times": {"this_property": ["r²SCAN+SOC single point with band energies (10 atoms, 50 k-points, with a search for the band edges over many further k-points): 12 s on 16 vCPUs (AMD EPYC)."]}}